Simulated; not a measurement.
{"formula": "La3In5S12", "space_group": "Ia-3d", "property": "spin–orbit splittings at the band edges", "method": {"name": "r²SCAN with spin–orbit coupling", "program": "dft", "known_error": "In our tests on 11 semiconductors with no atom heavier than tellurium, r²SCAN's split-off energies were typically 5% under the measured ones (in Carrier and Wei, arXiv:cond-mat/0403409), while its gaps are usually too narrow, and its spin splittings have had only one test against measurement (Sakano et al., arXiv:1205.3005)."}, "notes": ["The bands, and so the gap, were made self-consistent with spin–orbit coupling, with no atom moved.", "The crystal has an inversion, which with time reversal keeps every level twofold, so no band's spins are split.", "The remaining notes are on the crystal's structure and ground state.", "The gap in r²SCAN+rVV10 is typically 20 to 30% too narrow, by our tests."], "caution": "Some of these results are doubtful; see the notes after them.", "structure": {"cell": {"a": 15.866}, "sites": [["La", "24c", 0.125, 0, 0.25], ["In", "16a", 0, 0, 0], ["In", "24d", 0.375, 0, 0.25], ["S", "96h", 0.0252, 0.0621, 0.6501]], "relaxed_in": "r²SCAN+rVV10", "starting_structure": "a calculated one from the Alexandria database"}, "values": {"r²SCAN_gap_without_the_coupling_eV": 2.02, "r²SCAN_gap_with_the_coupling_eV": 2.01, "valence_top_at": "Γ", "conduction_bottom_at": "Γ", "valence_spin_splitting_meV": 0, "valence_spin_splitting_coefficient_α_eV_Å": 0, "conduction_spin_splitting_meV": 0, "conduction_spin_splitting_coefficient_α_eV_Å": 0}, "ground_state": {"method": "r²SCAN+rVV10", "program": "dft", "energy_above_hull_meV_per_atom": 6, "magnetic_order": "none"}, "notes_on_the_results": {"notes": ["Without the coupling, the valence edge at Γ is a threefold level. With it, the second pair of levels there lies 15 meV lower than the first, and the third 15 meV lower. The closest fit to one threefold level has a split-off energy of 15 meV, with the reverse of the coupling's sign in p orbitals. That doesn't count as a value, since without the coupling another level lies only 63 meV beyond it, and may be among those pairs.", "Without the coupling, the conduction edge isn't a threefold level that lies clear of the other bands, so it gets no split-off energy.", "The remaining notes are on the crystal's structure and ground state.", "Learned potentials relaxed some other structures of this formula and put them higher, and DFT didn't calculate them, so one may still be lower."]}, "run_times": {"this_property": ["r²SCAN single point, 2 runs (80 atoms): 8 s (2×2×2 k-mesh) and 11 s (3×3×3 k-mesh) on 16 vCPUs (AMD EPYC).", "r²SCAN single point with band energies, 3 runs (80 atoms, 2×2×2 k-mesh): from 8 s (bands at 2 k-points) to 80 s (bands at 16 k-points) on 16 vCPUs, summing to 2.4 min.", "r²SCAN+SOC single point with band energies (80 atoms, 2×2×2 k-mesh, with a search for the band edges over many further k-points): 3.2 min on 16 vCPUs (Intel Xeon).", "Together these used 95 vCPU-minutes."]}}